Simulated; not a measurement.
{"host": "amorphous Ti₄₇N₃₃O₂₀", "what": "The cells of an amorphous conductor, as hosts for diffusing guests.", "lab_check": "Only four hosts' densities were compared with measured ones, and with no pass mark. The main method's was 3% under that of Ta–Si–N (from Pokela et al.'s atomic density, 1991), 7% over that of Ni–P (Ogi et al., 2002), 0.2% under that of CuZr (as quoted in arXiv:2508.11989), and 3% under that of Pd₄Si (as quoted by Rodríguez et al., 2022).", "method": "Plane-wave PAW r²SCAN, with a Gaussian smearing of 0.1 eV. The lattices and values are on a shifted 2×2×2 mesh, and the atoms were last relaxed at the one k-point (¼, ¼, ¼). PBEsol's and RPBE's densities only scale those cells to the same pressure. The states at the Fermi level are a mean over 0.5 eV, of both spins. Neighbours lie within 0.45 Å of the sum of the two covalent radii.", "cells": "3 periodic cells with no surface, chosen from four or five for a low energy and no strong Bragg peak, though so small a cell can be partly ordered or demixed. Learned potentials quenched them from the melt (NEP89, under 1 GPa, at about 400 K/ps; PET-MAD-S 1.6 at about 700 K/ps), with springs to keep hot anions from pairing. The learned PET-MAD-S 1.6 annealed each briefly and kept whichever of 400 or more local disturbances, swaps of unlike atoms among them, lowered it, and r²SCAN relaxed it to about zero stress. Such a glass can still settle further, and a deposited film can be more porous, less pure or crystalline.", "atoms_in_a_cell": {"N": 40, "O": 24, "Ti": 56}, "in_r²SCAN_without_spin": {"density_g_cm3": 4.66, "one_cell's_rough_bulk_modulus_GPa": 180, "states_at_the_Fermi_level_per_eV_and_atom": 0.39, "mean_Bader_charges_e": {"N": -1.72, "O": -1.32, "Ti": 1.79}}, "density_g_cm3": {"r²SCAN": 4.66, "PBEsol": 4.74, "RPBE": 4.5}, "neighbours_in_r²SCAN": {"Ti around N": {"count": 5.1, "mean_Å": 2.1}, "Ti around O": {"count": 4.06, "mean_Å": 2.08}, "N around Ti": {"count": 3.64, "mean_Å": 2.1}, "O around Ti": {"count": 1.74, "mean_Å": 2.08}, "Ti around Ti": {"count": 9.4, "mean_Å": 3.08}}, "cells_in_r²SCAN_Å": [{"lattice": [[10.888, -0.093, -0.046], [-0.094, 10.852, -0.031], [-0.048, -0.031, 11.042]], "atoms": "N 5.48 4.44 9.66; N 9.94 6.70 2.04; N 9.99 2.70 0.97; N 6.41 10.65 5.13; N 9.58 10.69 0.89; N 8.36 4.69 0.48; N 5.97 3.60 1.83; N 2.20 7.14 5.06; N 8.43 1.91 6.06; N 0.93 4.89 3.58; N 7.97 8.60 0.83; N 0.90 4.75 0.72; N 8.00 8.53 3.74; N 8.51 4.58 3.60; N 6.29 3.19 4.62; N 7.62 1.55 10.66; N 2.79 10.24 0.49; N 0.94 10.33 5.86; N 10.21 4.47 6.61; N 7.80 1.44 2.60; N 3.09 9.95 3.38; N 3.36 7.76 7.75; N 0.91 1.05 10.39; N 10.26 2.53 4.02; N 9.96 6.66 4.92; N 6.49 9.13 7.47; N 1.06 0.97 2.32; N 4.60 2.86 6.80; N 4.64 8.47 5.23; N 8.91 10.62 8.65; N 10.15 8.45 7.10; N 0.76 6.67 7.70; N 2.83 2.94 2.13; N 4.12 5.07 4.18; N 10.24 2.97 9.20; N 7.65 3.73 8.10; N 5.46 5.70 7.27; N 9.80 10.47 3.81; N 2.00 7.15 10.26; N 6.47 1.22 7.98; O 2.94 5.20 6.83; O 5.91 10.25 10.75; O 6.83 6.28 2.01; O 1.30 9.40 8.50; O 3.97 5.23 0.82; O 0.01 8.71 10.96; O 4.30 1.46 3.95; O 2.48 1.53 8.20; O 4.52 1.96 9.91; O 6.91 6.53 10.22; O 2.48 4.28 9.07; O 4.49 8.19 10.58; O 8.26 6.61 7.80; O 0.12 1.58 7.14; O 6.07 10.12 2.45; O 6.70 6.49 4.67; O 10.06 6.23 10.22; O 4.56 7.99 2.09; O 2.18 6.94 2.13; O 4.83 1.13 1.38; O 3.93 10.36 8.85; O 0.59 9.01 2.36; O 2.30 2.95 5.31; O 3.87 0.14 6.37; Ti 1.17 2.59 0.86; Ti 7.87 2.88 1.04; Ti 10.17 4.48 2.15; Ti 0.83 10.46 0.81; Ti 0.58 7.22 3.54; Ti 9.47 9.00 2.25; Ti 3.36 8.11 3.70; Ti 10.17 0.95 5.35; Ti 2.33 4.79 2.08; Ti 7.68 0.12 6.69; Ti 8.51 6.55 3.59; Ti 10.61 10.32 7.67; Ti 4.23 2.91 0.59; Ti 1.29 2.75 9.19; Ti 6.11 4.93 3.64; Ti 4.32 4.30 8.04; Ti 5.88 2.03 2.89; Ti 3.09 0.86 2.34; Ti 6.22 4.99 0.40; Ti 9.90 6.40 6.83; Ti 9.93 1.20 2.40; Ti 4.13 6.73 6.23; Ti 1.03 10.24 3.84; Ti 4.47 1.25 7.98; Ti 7.18 0.07 9.38; Ti 9.74 1.33 10.43; Ti 0.19 7.89 9.19; Ti 8.62 6.61 0.46; Ti 2.29 6.13 8.50; Ti 8.31 8.55 7.93; Ti 8.21 2.74 4.19; Ti 4.58 9.29 7.21; Ti 2.97 8.74 9.40; Ti 0.64 6.75 0.68; Ti 2.36 5.13 4.97; Ti 1.29 2.57 3.66; Ti 6.70 8.38 5.42; Ti 1.92 1.22 6.27; Ti 6.50 8.37 10.51; Ti 2.86 0.75 10.12; Ti 9.43 3.02 7.43; Ti 6.84 5.46 8.49; Ti 6.58 8.17 2.28; Ti 7.71 10.52 3.75; Ti 9.19 9.43 10.37; Ti 4.53 10.46 4.69; Ti 3.47 7.00 0.64; Ti 4.32 3.16 4.94; Ti 1.34 8.33 6.53; Ti 4.66 9.83 1.06; Ti 10.06 4.26 10.61; Ti 6.48 2.73 9.47; Ti 7.59 -0.05 1.04; Ti 10.20 4.55 4.73; Ti 6.64 2.77 6.64; Ti 9.59 8.83 5.15"}, {"lattice": [[10.701, -0.336, 0.05], [-0.334, 10.93, 0.081], [0.048, 0.081, 11.099]], "atoms": "N 8.29 8.59 2.94; N 9.29 9.23 6.64; N 10.51 3.19 7.65; N 1.54 3.11 9.70; N 8.47 2.44 9.24; N 6.96 5.24 10.25; N 5.72 2.91 9.72; N 8.29 3.87 5.09; N 5.76 7.42 1.85; N 5.63 4.98 7.79; N 4.47 1.51 6.11; N 8.81 5.64 7.88; N 0.59 8.75 3.54; N 0.76 0.73 7.39; N 7.16 6.63 5.94; N 9.28 6.67 4.21; N 2.55 0.48 10.92; N 9.93 2.57 0.64; N 1.70 8.98 9.07; N 9.07 10.61 1.29; N 4.61 1.29 2.32; N 7.93 1.64 3.12; N 1.28 1.13 2.11; N 5.16 -0.05 9.65; N 0.10 8.65 0.80; N 3.35 9.04 1.28; N 3.95 5.64 10.17; N 5.69 3.02 4.26; N 9.02 1.22 6.08; N 4.14 5.28 1.85; N 10.21 -0.24 9.56; N 5.34 8.01 4.46; N 1.56 0.34 4.77; N 3.25 1.69 8.33; N 2.08 5.34 7.93; N 6.31 3.54 1.42; N 0.12 5.67 10.03; N 1.28 7.95 6.01; N 6.14 10.23 2.22; N 9.65 7.86 9.26; O 6.47 5.45 3.50; O 5.62 9.68 7.25; O 7.29 1.19 0.05; O 2.91 9.98 6.66; O 3.53 10.12 3.85; O 9.61 10.64 3.87; O 6.75 2.88 6.93; O 2.54 6.77 3.61; O 1.89 2.83 5.80; O 6.72 7.70 8.42; O 8.22 7.12 0.55; O 2.76 3.65 3.40; O 0.12 5.34 5.67; O 6.65 0.12 4.93; O 0.46 6.23 2.27; O 8.68 4.97 2.05; O 7.82 -0.01 8.25; O 3.58 2.86 0.47; O -0.05 2.88 3.84; O 1.51 4.30 0.94; O 4.12 7.36 7.32; O 4.78 8.17 10.10; O 7.34 9.41 10.62; O 4.30 5.32 5.23; Ti 4.55 3.24 2.50; Ti 9.30 1.00 10.82; Ti 8.89 6.07 9.98; Ti 4.13 1.59 10.09; Ti 7.63 10.51 3.56; Ti -0.17 9.75 8.27; Ti 2.25 5.28 2.36; Ti 10.27 3.30 9.71; Ti 5.78 7.88 6.33; Ti 2.48 8.29 7.41; Ti 10.28 4.52 0.95; Ti 5.61 6.34 9.35; Ti 4.10 6.98 0.59; Ti 7.41 3.64 3.10; Ti 0.64 6.89 4.52; Ti 3.26 9.68 10.41; Ti 4.60 0.13 7.60; Ti 7.45 10.35 6.52; Ti 7.15 8.76 1.39; Ti 1.96 9.53 4.85; Ti 8.42 7.64 7.56; Ti 4.76 8.98 2.77; Ti 6.06 9.38 9.27; Ti 6.88 5.80 1.36; Ti 1.64 2.34 0.50; Ti 9.89 1.36 2.36; Ti 4.61 6.30 3.51; Ti 3.83 3.26 5.18; Ti 9.39 6.93 2.20; Ti 4.90 2.87 7.73; Ti 10.05 3.06 5.67; Ti 7.62 3.38 10.87; Ti 1.95 3.33 7.72; Ti 5.02 4.22 11.06; Ti 6.51 1.25 1.76; Ti 3.85 5.40 7.13; Ti 1.69 8.05 1.93; Ti 7.17 7.25 3.98; Ti 2.07 5.04 10.03; Ti 6.26 4.55 5.76; Ti 6.76 1.29 9.24; Ti 4.88 0.85 4.29; Ti 2.51 0.96 6.40; Ti 9.50 8.64 4.64; Ti 1.49 1.10 9.29; Ti 9.36 9.21 10.87; Ti 0.01 10.19 2.20; Ti 10.50 -0.05 5.76; Ti 8.84 5.59 5.75; Ti 7.42 2.06 5.20; Ti 7.40 4.22 8.34; Ti 0.07 5.45 7.77; Ti 1.65 2.04 3.82; Ti 3.09 0.04 1.66; Ti 9.57 1.23 8.07; Ti 0.67 7.75 10.22"}, {"lattice": [[10.646, -0.063, -0.068], [-0.062, 10.904, 0.034], [-0.068, 0.033, 10.945]], "atoms": "N 10.25 7.84 2.01; N 5.55 1.69 4.51; N 2.19 2.77 2.87; N 1.65 2.09 10.77; N 5.41 9.18 1.32; N 7.04 9.08 8.54; N 8.29 1.98 8.93; N 3.51 4.50 10.93; N 4.43 4.45 5.03; N 6.57 5.59 1.46; N 8.07 7.80 10.91; N 0.42 9.03 4.67; N 5.95 7.84 6.26; N 1.47 8.72 7.61; N 10.49 1.58 7.48; N 6.76 0.56 2.37; N 3.65 8.12 8.84; N 6.17 9.62 4.24; N 6.90 0.21 10.41; N 9.32 9.92 7.23; N 10.12 10.72 10.01; N 3.43 0.23 1.57; N 3.09 9.67 3.79; N 3.28 7.14 5.47; N 4.41 5.70 7.92; N 6.98 5.42 4.94; N 6.61 3.95 9.86; N 9.88 6.59 7.63; N 5.66 2.84 7.36; N 1.51 9.00 0.69; N 1.05 1.07 4.97; N 1.72 3.92 5.88; N 5.50 7.30 10.33; N 4.67 3.59 2.31; N 8.62 7.74 5.51; N 8.30 2.07 5.54; N 4.70 2.00 10.64; N 7.32 6.27 8.41; N 9.47 4.41 6.03; N 0.54 0.53 2.05; O 1.69 6.59 10.42; O 3.46 2.02 6.03; O 2.47 10.49 9.74; O 2.66 2.97 8.42; O 3.97 10.15 6.22; O 8.95 10.68 4.13; O 8.71 10.05 1.54; O 3.46 7.16 1.17; O 2.14 0.32 7.38; O 0.67 6.52 5.16; O 9.60 2.17 0.40; O 10.01 3.02 3.13; O 8.98 5.37 10.85; O 7.86 7.76 2.86; O 10.33 3.86 9.29; O 9.21 5.53 3.16; O 1.06 4.51 0.90; O 6.76 0.09 6.49; O 5.23 7.09 3.51; O 1.54 5.47 8.28; O 7.36 2.84 1.12; O 4.68 0.56 8.41; O 2.00 6.11 3.02; O 10.40 7.88 9.73; Ti 8.92 2.81 7.16; Ti 8.11 0.92 0.90; Ti 2.70 7.01 7.41; Ti 5.40 0.28 0.77; Ti 6.20 1.95 9.24; Ti 3.92 2.78 4.09; Ti 9.79 7.26 3.93; Ti 2.13 0.67 3.14; Ti 7.44 9.18 6.61; Ti 1.77 8.47 9.73; Ti 7.29 0.63 4.55; Ti 6.15 4.65 8.14; Ti 6.97 7.36 4.54; Ti 3.43 2.18 1.24; Ti 6.36 3.44 5.45; Ti 5.13 1.10 6.54; Ti 0.60 2.60 1.58; Ti 8.73 3.98 4.23; Ti 10.35 8.30 6.41; Ti 1.89 10.29 5.60; Ti 1.78 4.08 10.05; Ti 3.76 3.81 6.90; Ti 3.40 9.88 8.07; Ti 1.97 7.89 4.11; Ti 8.20 5.88 6.60; Ti 9.86 8.94 0.26; Ti 10.36 1.84 9.51; Ti 2.82 4.65 1.92; Ti 2.58 5.35 4.76; Ti 6.99 9.50 2.52; Ti 4.81 0.09 3.37; Ti 8.27 10.81 8.96; Ti 1.60 2.11 6.78; Ti 4.52 8.72 5.03; Ti 5.65 5.12 3.27; Ti 0.88 2.91 4.32; Ti 8.70 6.52 1.54; Ti 3.17 1.49 9.49; Ti 0.41 5.37 6.66; Ti 6.31 2.46 2.62; Ti 1.31 0.03 0.29; Ti 5.65 7.52 8.25; Ti 8.60 7.72 8.82; Ti 9.82 0.54 5.79; Ti 3.23 9.14 1.79; Ti 0.42 10.45 8.16; Ti 5.31 7.17 1.42; Ti 6.61 8.98 10.46; Ti 10.23 9.87 2.89; Ti -0.04 5.91 9.53; Ti 5.43 4.01 0.47; Ti 3.81 6.32 9.95; Ti 4.97 6.11 5.96; Ti 1.38 7.12 1.40; Ti 8.46 3.50 10.36; Ti 7.02 6.00 10.44"}], "run_times": ["r²SCAN relaxations of a host's cell, and its pressures in PBEsol and RPBE, in the DFT code, 3 runs (120 atoms): 35 to 50 s each on one H100.", "r²SCAN relaxations of a host's cell, and its pressures in PBEsol and RPBE, in the DFT code (120 atoms): 52 s on one H200.", "a search for open vacancies on the learned potential PET-MAD-S 1.6, 3 runs (120 atoms): 2,152 to 2,458 s each on 8 vCPUs (AMD EPYC).", "a search for paths on the learned potential PET-MAD-S 1.6, 3 runs (119 atoms): 2,580 to 2,785 s each on 4 vCPUs (AMD EPYC).", "r²SCAN relaxations and elastic bands in the DFT code, for a hop into a vacancy, 12 runs (119 atoms): 23 to 73 s each on one H200.", "searches for lower electronic states, and single points in r²SCAN, PBEsol and RPBE, in the DFT code, 3 runs (120 atoms): 40 to 101 s each on one H200.", "r²SCAN relaxations at two volumes in the DFT code (120 atoms): 13 s on one H100."]}